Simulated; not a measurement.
{"formula": "Sr2Co(OH)6", "space_group": "P2_1/c", "property": "band gap", "method": {"name": "HSE06, without phonons or spin–orbit coupling", "program": "dft", "known_error": "In our tests on 44 magnetic insulators of 3d metals, HSE06 missed the measured gap, mostly an edge of absorption, by 0.7 eV on average, and was usually too wide."}, "notes": ["Excitations within a partly filled d shell can absorb light far below this gap.", "The remaining notes are on the crystal's structure and ground state.", "r²SCAN+U can choose the wrong magnetic order, or give one to a crystal that really has none."], "structure": {"cell": {"a": 5.726, "b": 6.175, "c": 9.884, "beta": 125.07}, "sites": [["Sr", "4e", 0.2804, 0.0743, 0.7472], ["Co", "2a", 0, 0, 0], ["O", "4e", 0.1438, 0.0295, 0.2494], ["O", "4e", 0.2209, 0.7158, 0.0489], ["O", "4e", 0.3726, 0.2047, 0.0524], ["H", "4e", 0.2993, 0.5722, 0.8128], ["H", "4e", 0.2768, 0.1854, 0.4672], ["H", "4e", 0.3066, 0.7111, -0.0114]], "relaxed_in": "r²SCAN+U (U = 2.3 eV on Co)", "starting_structure": "a measured one from the Crystallography Open Database"}, "values": {"band_gap_eV": 4.73, "gap_type": "direct", "valence_top_at": "Γ", "conduction_bottom_at": "Γ", "least_direct_gap_eV": 4.73, "sizes_of_the_largest_moments_within_atomic_spheres_μB": {"Co": 2.61}}, "ground_state": {"method": "r²SCAN+U", "program": "dft", "energy_above_hull_meV_per_atom": 0, "band_gap_eV": 3.68, "magnetic_order": "antiferromagnetic"}, "run_times": {"this_property": ["HSE06 single point with band energies (30 atoms, 24 k-points, bands at 4 k-points, spin-polarised): 1.7 min on 16 vCPUs (AMD EPYC)."]}}